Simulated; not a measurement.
{"formula": "FeScF6", "space_group": "R-3", "property": "band gap", "method": {"name": "HSE06, without phonons or spin–orbit coupling", "program": "dft", "known_error": "In our tests on 44 magnetic insulators of 3d metals, HSE06 missed the measured gap, mostly an edge of absorption, by 0.7 eV on average, and was usually too wide."}, "notes": ["Whether the gap is direct is judged in the zone of the magnetic cell, which is twice as large as the crystal's primitive cell and folds its bands.", "Excitations within a partly filled d shell can absorb light far below this gap.", "The remaining notes are on the crystal's structure and ground state.", "r²SCAN+U can choose the wrong magnetic order, or give one to a crystal that really has none."], "structure": {"cell": {"a": 5.321, "c": 13.725}, "sites": [["Fe", "3a", 0, 0, 0], ["Sc", "3b", 0, 0, 0.5], ["F", "18f", 0.0712, 0.3258, 0.0816]], "relaxed_in": "r²SCAN+U (U = 2.5 eV on Fe)", "starting_structure": "a calculated one from the Open Quantum Materials Database"}, "values": {"band_gap_eV": 5.61, "gap_type": "direct", "least_direct_gap_eV": 5.61, "sizes_of_the_largest_moments_within_atomic_spheres_μB": {"Fe": 4.15}}, "ground_state": {"method": "r²SCAN+U", "program": "dft", "energy_above_hull_meV_per_atom": 8, "band_gap_eV": 4.24, "magnetic_order": "antiferromagnetic"}, "run_times": {"this_property": ["HSE06 single point (16 atoms, 32 k-points, spin-polarised): 19 s on 16 vCPUs (AMD EPYC)."]}}